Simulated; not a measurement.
{"formula": "AlF3", "space_group": "P4/mbm", "property": "Seebeck coefficient against doping and temperature", "of": {"carriers": "holes"}, "method": {"name": "Boltzmann equation at a constant relaxation time, on HSE06's bands with spin–orbit coupling, as our own script fitted them to its levels and r²SCAN's", "program": "The DFT code and BoltzTraP2 26.3.1", "known_error": "In our only tests with gaps over 1 eV in r²SCAN, on three oxides and TiCoSb, whose gaps reach 2.2 eV, it fell short of all 14 measured coefficients, typically by a third. Our checks add no k-points between the lines that a note describes, so a value can occasionally be off by several times what they show, above all where many bands cross near an edge, as in a supercell."}, "notes": ["Each mass is that of one parabolic band with as many holes and the same conductivity or Seebeck coefficient.", "The values without an axis are for grains of all orientations side by side.", "While one sign of carrier conducts, the coefficient depends on how the relaxation time changes with energy, and not on its length. The second set of values has scattering in proportion to the density of states, which in doped crystals missed measurements by more, nearly always falling short, and sometimes had the wrong sign.", "Doping only moves the Fermi level in the static crystal's bands, which is crude at 10²¹ per cm³. Phonon drag and polarons are left out, and whether the crystal can be so doped or so heated isn't calculated.", "The remaining notes are on the crystal's structure and ground state.", "The gap of a halide in r²SCAN is typically 25 to 35% too narrow, by our tests."], "caution": "Some of these results are doubtful; see the notes after them.", "values": {"net_doping_per_cm3": [1e+18, 1e+19, 1e+20, 1e+21], "seebeck_coefficient_microvolt_per_K": {"300 K": [759, 560, 363, 168], "600 K": [818, 619, 421, 223], "900 K": [851, 653, 454, 256]}, "seebeck_coefficient_with_scattering_by_density_of_states_microvolt_per_K": {"300 K": [726, 528, 333, 155], "600 K": [799, 601, 403, 206], "900 K": [830, 631, 433, 234]}, "seebeck_coefficient_by_axis_microvolt_per_K": {"a": {"300 K": [null, null, null, null], "600 K": [null, null, null, null], "900 K": [null, null, null, null]}, "c": {"300 K": [758, 560, 362, 168], "600 K": [819, 621, 422, 224], "900 K": [854, 655, 457, 259]}}, "conductivity_over_relaxation_time_1e18_per_ohm_m_s": {"300 K": [0.0074, 0.074, 0.74, 7.3], "600 K": [0.0068, 0.068, 0.68, 6.6], "900 K": [0.0061, 0.061, 0.6, 5.9]}, "conductivity_over_relaxation_time_by_axis_1e18_per_ohm_m_s": {"a": {"300 K": [null, null, null, null], "600 K": [null, null, null, null], "900 K": [null, null, null, null]}, "c": {"300 K": [0.017, 0.17, 1.6, 16], "600 K": [0.015, 0.15, 1.5, 15], "900 K": [0.014, 0.14, 1.4, 13]}}, "fermi_level_below_the_valence_band_top_eV": {"300 K": [-0.16, -0.1, -0.04, 0.03], "600 K": [-0.38, -0.26, -0.14, -0.01], "900 K": [-0.61, -0.43, -0.25, -0.06]}, "conductivity_mass_in_electron_masses": {"300 K": [3.8, 3.8, 3.8, 3.9], "600 K": [4.2, 4.2, 4.2, 4.2], "900 K": [4.7, 4.7, 4.7, 4.8]}, "seebeck_mass_in_electron_masses": {"300 K": [7.8, 7.8, 7.8, 7.3], "600 K": [6.2, 6.2, 6.1, 5.8], "900 K": [5.3, 5.3, 5.3, 5.1]}, "highest_power_factor_over_relaxation_time_1e10_W_per_m_K2_s": {"300 K": 21, "600 K": 33, "900 K": 39}, "doping_at_that_power_factor_per_cm3": {"300 K": 1e+21, "600 K": 1e+21, "900 K": 1e+21}, "seebeck_coefficient_at_that_power_factor_microvolt_per_K": {"300 K": 168, "600 K": 223, "900 K": 256}, "gap_of_these_bands_eV": 10.09}, "structure": {"cell": {"a": 11.488, "c": 3.597}, "sites": [["Al", "2c", 0, 0.5, 0.5], ["Al", "8j", 0.0759, 0.208, 0.5], ["F", "2d", 0, 0.5, 0], ["F", "4h", 0.2845, 0.7845, 0.5], ["F", "8i", 0.0773, 0.2085, 0], ["F", "8j", 0.0002, 0.3446, 0.5], ["F", "8j", 0.0671, 0.8588, 0.5]], "relaxed_in": "r²SCAN", "starting_structure": "a calculated one from the Materials Project"}, "ground_state": {"method": "r²SCAN", "program": "dft", "energy_above_hull_meV_per_atom": 15, "magnetic_order": "none"}, "notes_on_the_results": {"notes": ["The bands are r²SCAN's, corrected by a fit to HSE06's own levels at 36 k-points. Near the edges the fit misses a point that is left out of it by about 1 meV, on average.", "The bands have a gap of 10.09 eV, against a gap of 8.67 eV in r²SCAN with spin–orbit coupling.", "Within 0.3 eV of their top, the valence bands have maxima at Z (one valley), at A (one valley, 0.02 eV lower), at R (2 valleys, 0.04 eV lower), at a point near k = (0.25, 0.25, 0.5) (4 valleys, 0.07 eV lower) and further off at other points. Here k is in the reciprocal axes of the conventional cell. Valleys with a barrier of under 15 meV between them count as one. Where two bands cross, the interpolation can make the crossing look like a valley.", "The sums count the calculated bands' states within 1.2 eV of the band edges, with BoltzTraP2's limit on the Fermi function's argument (fd._FD_XMAX) set to 60. For the second set, our script finds the mean squared velocity at each energy in bins of 0.005 meV, on up to eight randomly shifted k-meshes.", "BoltzTraP2 interpolated the bands from 188 k-points that symmetry leaves distinct, and misses further points near the edges by about 3 meV. The crystal's lattice planes lie up to 11.5 Å apart, so each k-point near a band edge was put on a line of 12 across the zone, at right angles to those planes. As a check, the sums were repeated with lines of half as many, with other random shifts. That changes the given tables of Seebeck coefficients and conductivities by 3% or less, with a coefficient's size taken as at least 86 μV/K and at most 500. Any that it changes by over 5%, or doesn't give, is null, as is an axis's coefficient wherever its conductivity is. So is any mass or power factor that rests on one, or itself changes by over 10%, or whose best doping isn't settled.", "The highest power factor is sought among the dopings of 10¹⁷ to 10²¹ per cm³ that give the coefficient the carriers' own sign, and leave the Fermi level within 0.5 eV of the gap. At 300, 600 and 900 K it is still rising at one of those limits.", "The remaining notes are on the crystal's structure and ground state.", "The crystal lies 15 meV per atom above another structure of this formula, a measured one (COD 1000467) in space group R-3c."]}, "run_times": {"this_property": ["r²SCAN+SOC single point with band energies, 5 runs (40 atoms, 20 k-points): from 20 s (bands at 12 k-points) to 50 s (bands at 36 k-points) on 16 vCPUs (AMD EPYC), summing to 2.9 min.", "Gaussian-process model of a hybrid's correction to the bands, 3 runs: 1 to 2 s each on 4 vCPUs (AMD EPYC), summing to 4 s.", "HSE06+SOC single point with band energies, 5 runs (40 atoms, 10 k-points, bands at 6 k-points, light settings): 82 to 95 s each on 32 vCPUs (AMD EPYC), summing to 7.5 min.", "r²SCAN+SOC single point with band energies, 2 runs (40 atoms, 20 k-points): 74 s (bands at 65 k-points) and 5.6 min (bands at 64 k-points) on 16 vCPUs (Intel Xeon).", "BoltzTraP2, band interpolation and Boltzmann transport, 2 runs (40 atoms, 40 bands): 64 s (188 irreducible k-points) and 64 s (101 irreducible k-points) on 4 vCPUs (Intel Xeon).", "BoltzTraP2, band interpolation and search for valleys (40 atoms, 40 bands, 65 irreducible k-points): 3 s on 4 vCPUs (Intel Xeon).", "Together these used 6.8 vCPU-hours."]}}